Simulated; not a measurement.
{"formula": "KMoO3(IO3)", "space_group": "P2_1/c", "property": "Bader charges", "method": {"name": "r²SCAN, with Bader's analysis of the density", "program": "our DFT code", "known_error": "In our tests on over 100 crystals, our DFT code's and VASP's mean charges of an element differed by 0.01 e in the median, and by about 0.3 e at most, in perchlorates, where our DFT code's match a calculation with all the electrons."}, "notes": ["Sites are numbered by element in the order of the structure's list, and are given only where an element's atoms differ by 0.05 e or more.", "A Bader charge is not an oxidation state: in a salt it's usually smaller, and in an alloy it also counts how the atoms share the space.", "Our own script averages the atoms' charges, and gives any maximum of the density on a bond between two like atoms of a non-metal or metalloid to those atoms.", "The values leave out spin–orbit coupling.", "The remaining notes are on the crystal's structure and ground state.", "In a wide-gap oxide of Ti, V, Nb, Ta, Mo or W, the gap in r²SCAN is typically 0 to 15% below the measured edge of absorption, by our tests."], "values": {"mean_charges_e": {"K": 0.9, "Mo": 2.79, "I": 2.67, "O": -1.06}, "charges_of_unlike_sites_e": {"O1": -1.09, "O2": -1.15, "O3": -0.97, "O4": -1.18, "O5": -0.89, "O6": -1.09}, "mean_basin_volumes_Å3": {"K": 20.4, "Mo": 9.1, "I": 15.3, "O": 15.9}}, "structure": {"cell": {"a": 7.536, "b": 7.497, "c": 10.77, "beta": 112.26}, "sites": [["K", "4e", 0.0847, 0.2302, 0.4259], ["Mo", "4e", 0.4889, 0.4984, 0.2199], ["I", "4e", 0.3092, 0.6756, 0.4552], ["O", "4e", 0.0651, 0.7145, 0.3519], ["O", "4e", 0.2703, 0.5473, 0.589], ["O", "4e", 0.268, 0.5693, 0.1011], ["O", "4e", 0.3487, 0.0259, 0.8678], ["O", "4e", 0.3555, 0.0505, 0.3566], ["O", "4e", 0.4717, 0.2421, 0.6981]], "relaxed_in": "r²SCAN", "starting_structure": "a calculated one from the Materials Project"}, "ground_state": {"method": "r²SCAN", "program": "our DFT code", "energy_above_hull_meV_per_atom": 0, "magnetic_order": "none"}, "run_times": {"this_property": ["Our DFT code, r²SCAN single point with Bader charges (36 atoms, 72 k-points): 26 s on 16 vCPUs (AMD EPYC)."]}}